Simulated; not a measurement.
{"material": "I4/mmm In(110) on Pnma Ni₂Ge(100)", "family": "joints between two conductors", "design": {"substrate": "Ni2Ge", "film": "In", "fit": 1}, "method": "One abrupt interface between two stoichiometric slabs in vacuum, at 0 K, with the film strained to the substrate. Indices are on the axes of each space group's standard setting. Each crystal was relaxed beforehand in r²SCAN+rVV10 in VASP. The learned potential PET-MAD ranked its faces and endings, and with D3 chose the arrangement, and but for magnetic metals and some other magnets set the film's thinning and inner displacements and each slab's far face, which DFT holds as they are. r²SCAN+rVV10 in our DFT code (PAW, 480 eV, dipole correction) relaxed up to 6 Å on each side of the interface, and the same atoms of each slab alone, for up to three pairs of endings. The values are those of the pair with the highest work of separation less the cost of its two cuts, which is the potential's less what the bare slabs gain in DFT.", "check_against_measurements": {"summary": "The works were compared with published values for 30 pairs. The 6 pairs of solid elements, whose values rest on estimated surface energies, were 0.27 J/m² off (root mean square), but the 24 of a metal on a carbide, nitride or boride, mostly measured as liquid drops and then raised by 28% (the median by which the solid metals' calculated surface energies exceed their liquids' measured surface tensions), were 1.3 J/m² too high on average, and their differences hardly beat predicting none (1.15 against 1.26 J/m²). The work functions of 41 faces, nearly all of elements, were 0.31 eV off, and 0.11 eV too low on average. Works between other compounds, and the distance, are unchecked. About a fifth of the library was added after this comparison: most of its magnets, ordered alloys and semimetals, every crystal of over 24 atoms, and those with Pr, Nd or a noble gas.", "properties": {"work of separation": {"bar": "missed, with an error in a change of 1.18 J/m², against a bar of 0.45 and 1.44 for predicting no change", "least_change_taken_as_resolved": "1.45 J/m²"}, "contact potential": {"bar": "missed, with an error in a change of 0.41 eV, against a bar of 0.30 and 0.82 for predicting no change", "least_change_taken_as_resolved": "0.45 eV"}}}, "warnings": ["Nothing tests how far the two crystals would react in time, or whether this interface could be grown. Other faces, endings or oxygen contents can give very different values."], "caution": "Some of these results are doubtful; see the notes after them.", "substrate": {"formula": "Ni2Ge", "space_group": "Pnma", "face": "(100)", "cells_in_the_ending": 1, "outer_planes_before_relaxing": "Ni, NiGe at 0.7 Å, NiGe at 1.3 Å, Ni at 2.1 Å", "on_the_relaxed_bare_face": "each element's outermost atom lies at a depth of 0.0 Å for Ni and 0.4 Å for Ge", "bare_work_function_eV": 4.84}, "film": {"formula": "In", "space_group": "I4/mmm", "face": "(110)", "cells_in_the_ending": 1, "outer_planes_before_relaxing": "In, In at 2.3 Å", "note": "The lattice lengths are the unstrained crystal's, and the bare levels the strained film's.", "bare_work_function_eV": 4.02}, "fit": "5 cells of In(110) on 2 of Ni₂Ge(100), with [3-3-1] along [001], in 54.3 Å² and 85 atoms; the film is strained by +1.6% and −3.2% in the plane and +2.1% along its normal", "values": {"work_of_separation_J_per_m2": 2.05, "shortest_distance_across_A": 2.59, "contact_potential_eV": -0.82}, "standard_errors": {}, "definitions": {"work_of_separation_J_per_m2": "The energy to part the interface into two relaxed slabs, with the film still strained.", "shortest_distance_across_A": "The shortest distance between an atom of the substrate and one of the film.", "contact_potential_eV": "The film's work function less the substrate's, on the bare faces that join."}, "search": ["the learned potential PET-MAD, with D3's dispersion, relaxed 32 placings, and has a work of separation of 2.05 J/m² for this one", "Ni₂Ge ends, before relaxing and in one cell of its face, in Ni, NiGe at 0.7 Å, NiGe at 1.3 Å, Ni at 2.1 Å"], "other_endings": [], "bonding": "shortest distance across 2.59 Å (In–Ni, the film's atom first); contacts within 1.17 times their covalent radii and 0.7 Å of both atoms' shortest: In–Ni 24.0 per nm² at 2.59–3.07 Å, In–Ge 3.7 per nm² at 2.94–3.00 Å", "structure": {"cell_A": [[0.0, 7.165, 0.0], [-7.573, 0.0, 0.0], [0.0, 0.0, 36.0]], "symbols": "Ni Ni Ge Ge Ni Ni Ni Ni Ge Ge Ni Ni Ni Ni Ge Ge Ni Ni Ni Ni Ge Ge Ni Ni Ni Ni Ge Ge Ni Ni Ni Ni Ge Ge Ni Ni Ni Ni Ge Ge Ni Ni Ni Ni Ge Ge Ni Ni Ni Ni Ge Ge Ni Ni Ni Ni Ge Ge Ni Ni In In In In In In In In In In In In In In In In In In In In In In In In In", "substrate_atoms": 60, "positions_from_the_learned_potential_A": [[-2.84, 4.96, 6.54], [-2.84, 0.34, 7.21], [-2.84, 2.66, 7.0], [-0.94, 6.24, 6.99], [-0.94, 3.95, 7.74], [-0.94, 1.53, 8.32], [-2.84, 5.56, 8.87], [-2.84, 3.07, 9.41], [-2.84, 0.72, 9.58], [-0.94, 4.36, 10.02], [-0.94, 6.69, 10.24], [-0.95, 2.03, 10.87], [-2.84, 5.1, 11.34], [-2.84, 0.43, 11.95], [-2.84, 2.77, 12.14], [-0.95, 6.35, 12.54], [-0.95, 4.01, 12.74], [-0.95, 1.52, 13.36], [-2.84, 5.6, 13.83], [-2.84, 3.1, 14.47], [-2.84, 0.76, 14.64], [-0.94, 4.32, 15.11], [-0.94, 6.67, 15.25], [-0.94, 2.01, 15.85], [-2.85, 5.04, 16.35], [-2.85, 0.31, 16.94], [-2.85, 2.61, 17.28], [-0.9, 6.26, 17.6], [-0.99, 3.94, 17.73], [-0.93, 1.38, 18.26], [-6.63, 4.96, 6.54], [-6.62, 0.34, 7.21], [-6.62, 2.66, 7.0], [-4.73, 6.24, 6.99], [-4.73, 3.95, 7.74], [-4.73, 1.53, 8.32], [-6.62, 5.56, 8.87], [-6.63, 3.07, 9.41], [-6.62, 0.72, 9.58], [-4.73, 4.36, 10.02], [-4.73, 6.69, 10.24], [-4.73, 2.03, 10.87], [-6.63, 5.1, 11.34], [-6.63, 0.43, 11.95], [-6.63, 2.77, 12.14], [-4.73, 6.35, 12.54], [-4.73, 4.01, 12.74], [-4.73, 1.51, 13.36], [-6.63, 5.6, 13.84], [-6.63, 3.11, 14.46], [-6.63, 0.77, 14.61], [-4.74, 4.32, 15.1], [-4.74, 6.67, 15.26], [-4.76, 2.01, 15.86], [-6.62, 5.03, 16.4], [-6.63, 0.39, 16.89], [-6.63, 2.71, 17.37], [-4.79, 6.26, 17.62], [-4.69, 3.94, 17.74], [-4.76, 1.39, 18.29], [-3.71, 5.21, 29.46], [-4.47, 0.19, 27.09], [-3.71, 5.22, 24.74], [-4.47, 0.36, 22.44], [-2.87, 4.93, 19.42], [-6.74, 6.64, 29.46], [-7.5, 1.63, 27.09], [-6.74, 6.65, 24.74], [-7.49, 1.66, 22.63], [-6.65, 0.21, 19.78], [-5.22, 2.35, 29.46], [-5.98, 4.49, 27.09], [-5.22, 2.35, 24.74], [-6.34, 5.2, 21.84], [-5.09, 3.04, 20.25], [-2.19, 0.91, 29.46], [-2.95, 3.06, 27.09], [-2.19, 0.92, 24.74], [-2.97, 3.21, 22.44], [-2.81, 0.72, 19.91], [-0.68, 3.78, 29.46], [-1.44, 5.93, 27.09], [-0.68, 3.78, 24.74], [-1.64, 6.05, 22.21], [-0.61, 3.13, 20.2]], "relaxed_positions_A": [[-2.84, 4.96, 6.54], [-2.84, 0.34, 7.21], [-2.84, 2.66, 7.0], [-0.94, 6.24, 6.99], [-0.94, 3.95, 7.74], [-0.94, 1.53, 8.32], [-2.84, 5.56, 8.87], [-2.84, 3.07, 9.41], [-2.84, 0.72, 9.58], [-0.94, 4.36, 10.02], [-0.94, 6.69, 10.24], [-0.95, 2.03, 10.87], [-2.84, 5.1, 11.34], [-2.84, 0.43, 11.95], [-2.84, 2.77, 12.14], [-0.95, 6.35, 12.54], [-0.95, 4.01, 12.74], [-0.96, 1.48, 13.4], [-2.84, 5.65, 13.86], [-2.84, 3.12, 14.46], [-2.84, 0.78, 14.69], [-0.94, 4.34, 15.1], [-0.94, 6.68, 15.29], [-0.93, 2.07, 15.9], [-2.83, 5.04, 16.36], [-2.85, 0.34, 16.97], [-2.84, 2.65, 17.3], [-0.89, 6.29, 17.63], [-0.99, 3.98, 17.78], [-0.93, 1.4, 18.33], [-6.63, 4.96, 6.54], [-6.62, 0.34, 7.21], [-6.62, 2.66, 7.0], [-4.73, 6.24, 6.99], [-4.73, 3.95, 7.74], [-4.73, 1.53, 8.32], [-6.62, 5.56, 8.87], [-6.63, 3.07, 9.41], [-6.62, 0.72, 9.58], [-4.73, 4.36, 10.02], [-4.73, 6.69, 10.24], [-4.73, 2.03, 10.87], [-6.63, 5.1, 11.34], [-6.63, 0.43, 11.95], [-6.63, 2.77, 12.14], [-4.73, 6.35, 12.54], [-4.73, 4.01, 12.74], [-4.72, 1.48, 13.39], [-6.63, 5.65, 13.87], [-6.62, 3.13, 14.45], [-6.63, 0.79, 14.65], [-4.73, 4.34, 15.11], [-4.74, 6.68, 15.3], [-4.75, 2.06, 15.89], [-6.63, 5.04, 16.41], [-6.63, 0.42, 16.92], [-6.63, 2.75, 17.4], [-4.8, 6.3, 17.65], [-4.69, 3.98, 17.75], [-4.76, 1.42, 18.31], [-3.76, 5.15, 29.72], [-4.52, 0.13, 27.35], [-3.76, 5.15, 25.0], [-4.42, 0.35, 22.61], [-2.88, 4.96, 19.43], [-6.79, 6.58, 29.72], [-7.55, 1.56, 27.35], [-6.79, 6.59, 25.0], [-7.49, 1.64, 22.72], [-6.62, 0.29, 19.85], [-5.28, 2.28, 29.72], [-6.03, 4.43, 27.35], [-5.27, 2.29, 25.0], [-6.34, 5.23, 21.93], [-5.05, 3.08, 20.29], [-2.25, 0.85, 29.72], [-3.0, 3.0, 27.35], [-2.25, 0.85, 25.0], [-2.96, 3.19, 22.55], [-2.84, 0.71, 19.93], [-0.73, 3.72, 29.72], [-1.49, 5.86, 27.35], [-0.73, 3.72, 25.0], [-1.67, 6.02, 22.26], [-0.65, 3.17, 20.27]], "largest_force_eV_per_A": 0.054}, "notes_on_the_results": {"warnings": ["The calculated cell of In differs in shape from its measured one by over 5%, so the fit and the strains may not be the real crystal's.", "In the joined cell, through much of the slab of In, some distances between neighbours have changed by about 0.5 Å beyond any strain, so it may no longer have the structure that is named."]}, "run_times": ["structure search with the learned potential PET-MAD and D3 (85 atoms): 169 s on 16 vCPUs (AMD EPYC).", "r²SCAN+rVV10 relaxation of a slab in our DFT code, 3 runs (25 to 85 atoms): 61 to 105 s each on 16 vCPUs (AMD EPYC, Intel Xeon).", "r²SCAN+rVV10 single point of a slab in our DFT code, 3 runs (25 to 85 atoms): 19 to 215 s each on 16 vCPUs (AMD EPYC, Intel Xeon)."]}